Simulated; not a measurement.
{"formula": "Sr3Cu2O6", "space_group": "I4/mmm", "property": "relaxed structure and formation energy", "method": {"name": "r²SCAN", "program": "dft", "known_error": "On oxides and halides in our tests, it missed measured formation enthalpies by 0.07 eV per atom and volumes by 1% on average. Its competing phases and elements may have used any of our builds. Put on one zero, their energies agreed within 0.13 meV per atom in nine of ten, but about one magnetic run in fifty ended in another state."}, "notes": ["A learned potential took the relaxation's first steps, and DFT finished it. No distortion of lower symmetry was looked for, except any that an order of spins or orbitals brings, so the crystal may be unstable against one.", "The hull is built from a list of measured and predicted phases of these elements, in the same method. Most of those were relaxed by a learned potential and then loosely by DFT, which in a few left the potential's cell as it was.", "In our tests the cohesive energies of 22 transition metals missed by 0.4 eV per atom on average, and a compound carries its elements' errors in proportion.", "The states at the Fermi level are averaged over about 0.1 eV.", "A label such as Sr1 counts that element's sites, in the structure's order.", "The formation energy is relative to fcc Sr (ferromagnetic in r²SCAN, unlike the real metal; the moments lower that metal by about 8 meV per Sr atom), fcc Cu and O₂ molecules.", "Our list of phases has no other structure of this formula, so none was compared.", "Without a U, r²SCAN can turn an insulating oxide or halide with moments into a metal.", "r²SCAN can give a metal moments that are too large, or that the real one lacks, and can choose the wrong order."], "structure": {"cell": {"a": 3.844, "c": 19.873}, "sites": [["Sr", "2a", 0, 0, 0], ["Sr", "4e", 0, 0, 0.1791], ["Cu", "4e", 0, 0, 0.401], ["O", "4e", 0, 0, 0.3035], ["O", "8g", 0, 0.5, 0.0861]], "relaxed_in": "r²SCAN", "before_relaxation": {"source": "a calculated one from the Alexandria database", "space_group": "I4/mmm", "cell": {"a": 3.85, "c": 20.4}, "sites": [["Sr", "2a", 0, 0, 0], ["Sr", "4e", 0, 0, 0.1805], ["Cu", "4e", 0, 0, 0.4002], ["O", "4e", 0, 0, 0.3022], ["O", "8g", 0, 0.5, 0.0845]]}}, "values": {"formation_energy_eV_per_atom": -1.981, "energy_above_hull_meV_per_atom": 62, "cohesive_energy_eV_per_atom": 4.73, "band_gap_eV": 0.0, "states_at_fermi_level_per_eV_per_atom": 0.17, "unenhanced_sommerfeld_coefficient_mJ_per_K2_per_mol_of_atoms": 0.4, "density_g_per_cm3": 5.5, "volume_Å3_per_atom": 13.35, "magnetic_order": "antiferromagnetic", "kind_of_order_is_decided_in_this_method": true, "net_moment_μB_per_formula_unit": 0.0, "dimensions_of_bonding": 3, "is_polar": false, "nearest_neighbours_Å": {"Cu–O": 1.94, "Sr–O": 2.47}, "neighbours": {"Sr1": "8 O at 2.57 Å [distorted SrO₈ cube]", "Sr2": "9 O (1 at 2.47, 4 at 2.67 and 4 at 2.74 Å)", "Cu": "5 O at 1.94 Å [CuO₅ square pyramid]", "O1": "1 Cu at 1.94 Å and 5 Sr (1 at 2.47 and 4 at 2.74 Å)", "O2": "2 Cu at 1.94 Å (165° apart) and 4 Sr (2 at 2.57 and 2 at 2.67 Å)"}, "shortest_distances_of_other_pairs_Å": {"Sr–Cu": 3.15, "Sr–Sr": 3.56, "Cu–Cu": 3.84}, "lowest_mixture_of_other_formulas": [{"formula": "Sr4Cu2O7", "space_group": "P2_1/c", "share_of_atoms": 0.788, "formation_energy_eV_per_atom": -2.198, "structure_is_from": "the Materials Project"}, {"formula": "SrCu2O4", "space_group": "I4_1/a", "share_of_atoms": 0.212, "formation_energy_eV_per_atom": -1.467, "structure_is_by_analogy": true}], "energy_above_that_mixture_meV_per_atom": 62}, "notes_on_the_results": {"notes": ["Through its 8 O, Sr1 shares faces with 2 Sr, edges with 4 Sr and 8 Cu, and corners with 8 Sr. Through its 9 O, Sr2 shares faces with 5 Sr and 4 Cu, edges with 4 Sr, and corners with 8 Sr and 1 Cu. Through its 5 O, Cu shares faces with 4 Sr, edges with 4 Sr, and corners with 1 Sr and 4 Cu (Cu–O–Cu 165°).", "It has no gap, as the valence and conduction bands overlap, by at least 0.36 eV."]}, "run_times": {"relaxation_and_ground_state": ["The learned potential PET-MAD, first guess at the structure, which DFT may not use (11 atoms): 10 s on 4 vCPUs (AMD EPYC).", "r²SCAN single point, 7 runs: from 7 s (11 atoms, 243 k-points, light settings) to 22 s (22 atoms, 100 k-points, spin-polarised, light settings) on 4 vCPUs (AMD EPYC), summing to 1.7 min.", "r²SCAN single point, 6 runs (spin-polarised): from 10 s (22 atoms, 100 k-points, light settings) to 23 s (22 atoms, 320 k-points) on 16 vCPUs (AMD EPYC), summing to 84 s.", "r²SCAN relaxation, 3 runs (spin-polarised): from 12 s (11 atoms, 256 k-points, 6 steps) to 27 s (22 atoms, 128 k-points, 5 steps) on 16 vCPUs (AMD EPYC), summing to 55 s.", "r²SCAN single point with band energies, 2 runs (22 atoms, 320 k-points, spin-polarised): 39 s (bands at 27 k-points) and 58 s (bands at 149 k-points) on 16 vCPUs (AMD EPYC).", "Together these used 70 vCPU-minutes."]}}